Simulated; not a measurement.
{"formula": "NpCl5", "space_group": "I4/m", "property": "Mössbauer parameters", "of": {"nucleus": "237Np"}, "method": {"name": "r²SCAN+rVV10", "program": "dft", "known_error": "In our tests its isomer shifts missed 6 measured ones by 6 mm/s on average, of a range of 92."}, "notes": ["The parameters are for atoms at rest. They are calculated with harder PAW data than usual. Velocities are for the γ ray of 59.54 keV. The coupling is eQVzz, for the ground level's tabulated quadrupole moment Q of +3886 mb (Stone, IAEA, INDC(NDS)-0833, 2021).", "The isomer shift is against NpAl₂, from the density at the nucleus by a straight line that is fitted to the measured shifts of 6 sites. So few sites, of which only one is in a metal, make the known error itself unsure. The one of Np(VI) was missed by 16 mm/s when it was left out of the fit. We haven't compared this nucleus's calculated couplings with measured ones.", "Spin–orbit coupling is left out, which can move the gradients at and beside Np. In our tests it moved some heavy elements' by next to nothing, and Bi's in Bi₂Se₃ by over half.", "The gradients are those of the magnetic state, whose order, uneven filling of the orbitals or slight distortion can give a site a gradient or an asymmetry that the structure's symmetry forbids.", "The remaining notes are on the crystal's structure and ground state.", "A partly filled 5f shell has several states in r²SCAN, and a calculation can end in one that is up to 0.1 eV per atom above the lowest, with another gap and another ranking of the magnetic orders.", "The ground state's moments on neptunium are the spins alone, without the orbital moments that spin–orbit coupling brings. The real moments on neptunium, and their order, may be quite different, or they may vanish.", "r²SCAN puts the filled 5f levels of neptunium too high and the empty ones too low, so the real gap may be much wider than r²SCAN's, as it was by 1.5 to 2 eV in our tests of three dioxides.", "r²SCAN+rVV10 can choose the wrong magnetic order, or give one to a crystal that really has none."], "caution": "The crystal's structure or ground state is in some doubt; see the notes after the results.", "values": {"sites": {"Np": {"isomer_shift_mm_per_s": -24, "quadrupole_coupling_mm_per_s": null}}}, "structure": {"cell": {"a": 8.041, "c": 5.356}, "sites": [["Np", "2a", 0, 0, 0], ["Cl", "2b", 0, 0, 0.5], ["Cl", "8h", 0.0845, 0.2935, 0]], "relaxed_in": "r²SCAN+rVV10", "starting_structure": "a calculated one from the Alexandria database"}, "ground_state": {"method": "r²SCAN+rVV10", "program": "dft", "energy_above_hull_meV_per_atom": 36, "magnetic_order": "antiferromagnetic"}, "notes_on_the_results": {"notes": ["At Np the calculation gives a quadrupole coupling eQVzz of +49.42 mm/s, from Vzz = +25.3 along c (towards a neighbouring Cl) and η = 0.55, with Vzz in 10²¹ V/m².", "No quadrupole coupling is given as a value, since the f shell may be partly filled, and this calculation can't be relied on for which of its orbitals are filled.", "No hyperfine field is given, since at Np it usually comes mostly from the 5f electrons' orbital moment, which needs spin–orbit coupling.", "The remaining notes are on the crystal's structure and ground state.", "In its magnetic order, a distortion strains the crystal by up to 0.2%, which is averaged out in the structure that is given."]}, "run_times": {"this_property": ["r²SCAN+rVV10 single point with electric field gradients (12 atoms, 120 k-points, spin-polarised, 800 eV cutoff): 7.3 min on 16 vCPUs (AMD EPYC)."]}}